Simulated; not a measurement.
{"formula": "Ba3SrZn2W2O12", "space_group": "R3m", "property": "elastic stiffness", "method": {"name": "r²SCAN, from the stresses under strains of about 1% with the atoms relaxed, at 0 K", "program": "dft", "known_error": "In our tests of r²SCAN on semiconductors and insulators without moments, the bulk modulus was typically 6% from the measured one (167 crystals), and the shear modulus 4%, mostly too high (57)."}, "notes": ["The constants are the independent ones, in Voigt's notation, with x along a and y in the plane of a and b.", "The first three moduli are a polycrystal's, as Hill's means of Reuss's and Voigt's bounds, and they give the sound speeds and the Debye temperature. The hydrostatic bulk modulus is a single crystal's, in the limit of zero pressure. The minimum conductivity is Cahill's estimate of what vibrations alone would carry in the same solid fully disordered, at high temperature, and isn't the crystal's.", "An elastically stable crystal can still have unstable vibrations.", "The values leave out spin–orbit coupling.", "The remaining notes are on the crystal's structure and ground state.", "In a wide-gap oxide of Ti, V, Nb, Ta, Mo or W, the gap in r²SCAN is typically 0 to 15% below the measured edge of absorption, by our tests."], "values": {"bulk_modulus_GPa": 145, "shear_modulus_GPa": 64.5, "young_modulus_GPa": 168, "poisson_ratio": 0.31, "elastically_stable": true, "elastic_constants_GPa": {"C11": 247, "C12": 102, "C13": 86.1, "C33": 262, "C44": 56.0, "C14": -22.0}, "density_g_per_cm3": 7.49, "hydrostatic_bulk_modulus_GPa": 145, "bulk_modulus_bounds_GPa": [145, 145], "shear_modulus_bounds_GPa": [60.0, 68.9], "universal_anisotropy_index": 0.74, "bulk_over_shear_modulus": 2.25, "young_moduli_along_x_y_z_GPa": [177, 177, 220], "linear_compressibilities_along_x_y_z_per_TPa": [2.3, 2.3, 2.3], "longitudinal_sound_speed_km_per_s": 5.55, "transverse_sound_speed_km_per_s": 2.94, "mean_sound_speed_km_per_s": 3.28, "debye_temperature_K": 413, "minimum_lattice_thermal_conductivity_W_per_m_K": 1.1}, "structure": {"cell": {"a": 5.716, "c": 27.984}, "sites": [["Ba", "3a", 0, 0, 0], ["Ba", "3a", 0, 0, 0.2499], ["Ba", "3a", 0, 0, 0.4997], ["Sr", "3a", 0, 0, 0.7498], ["Zn", "3a", 0, 0, 0.1246], ["Zn", "3a", 0, 0, 0.6251], ["W", "3a", 0, 0, 0.3756], ["W", "3a", 0, 0, 0.8739], ["O", "9b", 0.1576, 0.8424, 0.8339], ["O", "9b", 0.1599, 0.8401, 0.3362], ["O", "9b", 0.1745, 0.8255, 0.0816], ["O", "9b", 0.1748, 0.8252, 0.5806]], "relaxed_in": "r²SCAN", "starting_structure": "a calculated one from the Materials Project"}, "ground_state": {"method": "r²SCAN", "program": "dft", "energy_above_hull_meV_per_atom": 6, "magnetic_order": "none"}, "run_times": {"this_property": ["r²SCAN relaxation in a fixed cell for the elastic constants, 5 runs (20 atoms, 108 k-points): from 12 s (1 step) to 46 s (6 steps) on 16 vCPUs (AMD EPYC), summing to 2.5 min."]}}